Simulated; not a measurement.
{"fragment": "SiHOC(CF3)(CHC(CF3)(O))", "formula": "SiC5H2O2F6", "face": "Rh(111)", "about": "Part of a network of reactions for the thermal atomic layer deposition of Rh on itself. The slab was cut from the crystal at rev-vdW-DF2's lattice (a = 3.811 Å), and is 6.6 Å thick, with its lowest 50% of atoms held. In rev-vdW-DF2's tests of this slab with Cl, CO and an adatom, a finer k-mesh than the energies' moved an energy of adsorption by up to 0.01 eV (0.6%), a wider cell (where the site was the same) by 0.04 eV (2.1%), and more held layers by 0.06 eV (3.0%), where the percentages are of those energies' mean size. The clean slab has no moment in rev-vdW-DF2, but r²SCAN+rVV10 has a magnetic state that is 3 meV an atom lower, which isn't used.", "method": "Plane-wave PAW DFT. rev-vdW-DF2 made the structures and vibrations, from starts that learned potentials proposed, and r²SCAN+rVV10, optB88-vdW and RPBE are single points on those structures. optB88-vdW is close kin to rev-vdW-DF2, so their agreement shows little, and RPBE has no dispersion, so it binds large fragments too weakly. A star marks what is adsorbed. Each fragment is alone in its cell on a clean face, where a film that grows is crowded and rough. Energies are electronic, with no zero-point energy unless they say so. The slab is Rh100, with its lowest 50 atoms held, in a cell of 1.57 nm² by 25 Å, with a dipole correction. Its k-mesh is 2×2 shifted for structures and 3×3 for energies, which are extrapolated from a Gaussian smearing of 0.2 eV. Each energy had a search for lower electronic states. rev-vdW-DF2's also tested for a magnet, and the other methods have spin only where it found one. Free molecules and solids were relaxed in rev-vdW-DF2 too, in cells and meshes of their own, and each method has one cutoff for them and the slab. Atoms count as bonded within 1.22 times the sum of their covalent radii plus 0.1 Å, and hollows of different stacking aren't told apart. Wavenumbers are with the slab held still, so by the reduced mass the stretch of a bond to one of its atoms is too low, by up to about half where that atom is much the lighter.", "search": "The learned potential PET-MAD relaxed 112 starts, which were made by docking it at random sites. It then tried 96 changes to the lowest. Another learned potential relaxed 144 more starts. DFT relaxed 4 of the proposed structures.", "known_errors": ["Against 9 binding energies of H, O and small molecules on Ru, Rh and Ir, derived from measurements, the mean absolute error was 0.33 eV (29% of the mean size) in rev-vdW-DF2, 0.49 (43%) in r²SCAN+rVV10, 0.33 (29%) in optB88-vdW and 0.29 (25%) in RPBE. In rev-vdW-DF2, all of them were too strong. RPBE's error is mostly that of NH₃ and two alkanes, which it binds too weakly or not at all. In rev-vdW-DF2, 7 differences between them of over 0.2 eV (0.61 on average) were 25% off, and 100% had the right sign. So rev-vdW-DF2 missed our pass mark (0.2 eV and 25%, with differences under 50% off and 85% right in sign). Trends between faces are barely tested. No measured case had a halogen, a precursor or a large ligand, or was on Mo or a compound.", "A random 75 early fragments were searched again, about three times as hard and from another seed. In rev-vdW-DF2 that found a state over 0.1 eV lower (3% of a mean formation energy) in 6 of them, by at most 0.8 eV. The larger ones among them had had about 50 to 65 starts on PET-MAD, where later ones have 112."], "first_starts_that_became_something_else_on_PET-MAD": {"SiOC(CF3)(CHC(CF3)(O))* + H*": 25, "cyclo[C(CF3)CHC(CF3)OSiHO]*": 7, "cyclo[C(CF3)CHC(CF3)OSiO]* + H*": 4, "cyclo[C(CF3)(CHC(CF3)(O))OSi]* + H*": 4, "others": 7}, "formation_energy_eV": {"reaction": "2 H2O(g) + 5 CH4(g) + SiH4(g) + 6 HF(g) → SiHOC(CF3)(CHC(CF3)(O))* + 16 H2(g)", "rev-vdW-DF2": 6.18, "r²SCAN+rVV10": 6.28, "optB88-vdW": 5.96, "RPBE": 10.24, "range": "4.28 eV, 60% of their mean size (0.32 eV without RPBE)", "signs": "agree"}, "in_rev-vdW-DF2": {"bonded": "O to 2 Rh; C to 1 Rh (×3); Si to 3 Rh", "bonds_to_the_slab_Å": {"O1–Rh(s)": [2.21, 2.23], "C2–Rh(s)": [2.12], "C3–Rh(s)": [2.21], "C5–Rh(s)": [2.12], "Si7–Rh(s)": [2.28, 2.4, 2.61]}, "own_bonds_Å": {"O1–C2": 1.36, "C2–C3": 1.45, "C3–C5": 1.48, "C5–O6": 1.4, "O6–Si7": 1.68, "Si7–H8": 1.5, "C5–C9": 1.54, "C9–F10": 1.36, "C9–F11": 1.35, "C9–F12": 1.35, "C2–C13": 1.53, "C13–F14": 1.35, "C13–F15": 1.35, "C13–F16": 1.35}, "bader_charge_e": -0.09, "bader_charges_e": {"O1": -0.96, "C2": 0.54, "C3": -0.08, "C5": 0.46, "O6": -1.27, "Si7": 2.03, "C9": 1.74, "F10": -0.65, "F11": -0.64, "F12": -0.61, "C13": 1.75, "F14": -0.64, "F15": -0.61, "F16": -0.64}, "work_function_eV": {"clean": 5.42, "with_it": 5.63}, "d_band_centre_of_the_bonded_atoms_when_clean_eV": -1.77, "largest_move_of_a_slab_atom_Å": 0.17, "wavenumbers_cm-1": "37 48 56 62 68 82 110 130 185 189 215 221 238 284 305 321 329 357 390 418 434 479 496 510 537 550 608 634 670 701 722 767 794 840 885 973 1000 1062 1078 1086 1094 1138 1173 1207 1242 1380 2118 3044", "poses_and_their_eV_above_it_on_the_structures_mesh": [["O to 2 Rh; C to 1 Rh (×3); Si to 3 Rh", 0.0], ["O to 1 Rh; C to 1 Rh (×2); C to 2 Rh; Si to 3 Rh", 0.09], ["O to 2 Rh; C to 1 Rh (×3); Si to 3 Rh; H to 1 Rh", 0.18]], "structure_Å": "O1 0.00 0.00 1.84; C2 1.10 0.75 2.11; C3 2.45 0.23 2.15; H4 3.18 0.93 2.57; C5 2.83 -1.20 2.24; O6 1.85 -2.03 2.80; Si7 0.80 -2.95 1.86; H8 -0.05 -3.51 2.95; C9 4.08 -1.42 3.11; F10 5.12 -0.62 2.75; F11 4.50 -2.70 3.05; F12 3.81 -1.14 4.41; C13 0.81 1.89 3.09; F14 1.83 2.77 3.16; F15 0.62 1.37 4.32; F16 -0.31 2.59 2.78; Rh(s) 0.42 -1.36 0.11; Rh(s) -0.89 0.95 0.05; Rh(s) 1.89 1.01 0.16; Rh(s) 3.18 -1.39 0.16; Rh(s) -0.90 -3.73 0.04; Rh(s) 1.87 -3.77 0.02"}, "run_times": ["a search for a fragment's poses with the learned potential PET-MAD (116 atoms): 1,521 s on 16 vCPUs (Intel Xeon).", "relaxations with a learned potential, and not DFT (116 atoms): 23 s on one shared H100.", "rev-vdW-DF2 relaxation of a slab, 5 runs (100 to 116 atoms): 59 to 615 s each on 16 vCPUs (AMD EPYC, Intel Xeon).", "rev-vdW-DF2 single point on a slab, with a search for lower electronic states, 4 runs (100 to 116 atoms): 37 to 1,962 s each on 16 vCPUs (AMD EPYC, Intel Xeon).", "r²SCAN+rVV10 single point on a slab, with a search for lower electronic states, 2 runs (100 to 116 atoms): 352 to 789 s each on 16 vCPUs (AMD EPYC, Intel Xeon).", "optB88-vdW single point on a slab, with a search for lower electronic states, 2 runs (100 to 116 atoms): 75 to 121 s each on 16 vCPUs (AMD EPYC).", "RPBE single point on a slab, with a search for lower electronic states, 2 runs (100 to 116 atoms): 57 to 101 s each on 16 vCPUs (AMD EPYC).", "rev-vdW-DF2 force constants of an adsorbate by finite differences in the DFT code, 3 runs (116 atoms): 1,605 to 2,261 s each on 16 vCPUs (AMD EPYC, Intel Xeon)."]}